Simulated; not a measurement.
{"what": "The passage of one Ca atom through graphene with a four-atom hole (one C and its three neighbours).", "series": ["Metals through graphene with a four-atom hole (one C and its three neighbours) (the metal changes)", "Ca through openings in graphene (the opening changes)"], "method": "Plane-wave PAW DFT in our DFT code, with a smooth cutoff about 390 eV, Gaussian smearing of 0.05 eV, a dipole correction and a search for lower electronic states at each minimum and top. Structures, and every value that names no other method, are from r²SCAN+rVV10 on a shifted 2×2 k-mesh, at its own lattice constant. The values of HSE06+rVV10, rev-vdW-DF2, RPBE are single points at those structures, and not their own minima or saddles. HSE06's rVV10 has our DFT code's own fitted damping. RPBE has no dispersion. Each value under energies includes the change that r²SCAN+rVV10 gave on a shifted 4×4 k-mesh. The periodic cell is neutral, with one guest, and the sheet free-standing, with no substrate, metal film or field. Energies are static, with no zero-point or thermal terms, and with collinear spin and no spin–orbit coupling.", "search": "The learned potential PET-MAD-S 1.6 proposed the structures: it dropped the atom on up to ten spots of each face (or of one, where they're alike) and put it at 16 random places in the sheet, all within 3.0 Å of the defect's middle, and relaxed 4 ways through, of which 1 had its minima relaxed in DFT. The minima and tops given here were then relaxed in r²SCAN+rVV10, with every atom free and the cell fixed, the tops by a climbing elastic band. The atom was also dropped into the widest channel in r²SCAN+rVV10 itself. The path is the lowest over all those hops, which may be joined through copies by symmetry. Hops that looked far lower than the highest weren't climbed. No path was tried on which the atom stays behind in place of one of the sheet's, so a lower route may exist.", "lab_check": "The barriers are unchecked, as we found no measured one for a metal's passage through a known opening. Against related measurements, mostly on supported sheets or bulk crystals, r²SCAN+rVV10 missed two of our marks. Taking a top under the free atom's energy plus 0.3 eV as passable, it gave 4 of 5 reported outcomes (3 of them inferred with DFT's help), but not the only one that was blocked, Au at bilayer silica. For K on graphene it gave a binding 46% (0.46 eV) stronger, and a height just over 7% lower, than those on graphite, against marks of 25% and 7%. It met our marks on 6 bond lengths in graphene's holes (1.2% off on average; 4 are EXAFS fits of N-doped carbon powders) and on adatoms' sites and magnetism (5 of 6 right, but not Co's site).", "known_errors": "The search can miss a lower path or minimum. A second one, with other random starts and twice the effort, moved 5 of 58 random cases' barriers by over 0.1 eV: one down by 0.4 eV (53%), and four up by 8 to 14%. Another learned potential led DFT to a barrier over 0.1 eV lower in 2 of 27 (by 4 to 5%), and to such a deeper minimum in 1 of 28 (by 7% of its binding). Cells about twice as large moved 10 barriers by 0.05 eV on average (1.5% of their mean, but 45% of the smallest), and their binding energies by up to 7%, though the cases that depend most on the k-mesh weren't among them. In 4 cases VASP, on the same structures, differed by up to 0.02 eV in the barrier (at most 8%) and up to 0.13 eV in the binding energy (29% of that one).", "definitions": "A minimum counts if the guest has pulled none of the sheet's atoms from its place and lies within 3.8 Å of the defect's axis, or else only where no other was found. A landing is the lowest such one that an atom dropped from that side relaxed into, which can lie within the sheet, or at which the proposed paths stopped at over 0.5 Å from the middle on that side, if the way from there has the same top. A barrier is the path's top over that landing, so it leaves out the energy to get away again afterwards. The binding energy is the free atom's and the empty sheet's, less that of the deepest minimum that counts, which needn't lie on the path. A height is over the sheet's middle plane, as that lies about the atom. The solid metal is fcc Ca.", "empty_sheet": {"cell": "C68", "unstrained_lattice_constant_A": 2.455, "faces_are_alike": true, "widest_straight_channel_radius_to_the_nuclei_A": 2.25, "buckling_A": 0.0, "cell_moment_muB": {"r²SCAN+rVV10": 1.0, "HSE06+rVV10": 1.0, "rev-vdW-DF2": 0.0, "RPBE": 0.0}, "about_the_moments": "On the finer k-mesh r²SCAN+rVV10 gives the cell 1.23 μB, so these moments, and the splitting of any levels, come partly from the coarser one.", "work_function_of_the_upper_face_eV": 4.83, "about": "This is the lowest form that was found from starts near the plain cut. One whose atoms have hopped to other sites could be lower.", "largest_move_as_the_opening_relaxed_A": 0.43}, "free_atom_moment_muB": {"r²SCAN+rVV10": 0.0, "HSE06+rVV10": 0.0, "rev-vdW-DF2": 0.0, "RPBE": 0.0}, "outcome": "In r²SCAN+rVV10 the opening holds the atom 3.2 eV more tightly than the perfect sheet does, so getting away costs more than passing.", "energies": {"barrier_from_above_eV": {"r²SCAN+rVV10": 0.73, "HSE06+rVV10": 0.82, "rev-vdW-DF2": 0.82, "RPBE": 1.06}, "binding_energy_eV": {"r²SCAN+rVV10": 4.36, "HSE06+rVV10": 4.14, "rev-vdW-DF2": 3.71, "RPBE": 3.09}, "top_over_the_free_atom_eV": {"r²SCAN+rVV10": -3.62, "HSE06+rVV10": -3.31, "rev-vdW-DF2": -2.89, "RPBE": -2.03}, "deepest_minimum_over_the_solid_metal_eV": {"r²SCAN+rVV10": -2.12}, "top_over_the_solid_metal_eV": {"r²SCAN+rVV10": -1.39}, "deepest_minimum_over_an_adatom_on_the_perfect_sheet_eV": {"r²SCAN+rVV10": -3.16, "HSE06+rVV10": -3.23, "rev-vdW-DF2": -2.8, "RPBE": -2.73}, "top_over_an_adatom_on_the_perfect_sheet_eV": {"r²SCAN+rVV10": -2.43, "HSE06+rVV10": -2.41, "rev-vdW-DF2": -1.98, "RPBE": -1.67}}, "agreement": {"barrier_from_above": "The 4 functionals span 0.33 eV (45% of r²SCAN+rVV10's value), and agree on the sign.", "binding_energy": "The 4 functionals span 1.27 eV (29% of r²SCAN+rVV10's value), and agree on the sign.", "top_over_the_free_atom": "The 4 functionals span 1.59 eV (44% of r²SCAN+rVV10's value), and agree on the sign."}, "rates": {"about": "log₁₀ of the passages a second of an atom at the upper landing, by Arrhenius's law with an assumed, and not calculated, attempt frequency of 10¹³ per second. It leaves out getting away on the far side, and the atom's leaving by easier ways.", "at_100_C": {"r²SCAN+rVV10": 3.1, "HSE06+rVV10": 1.9, "rev-vdW-DF2": 1.9, "RPBE": -1.3, "spread_in_decades": 4.5}, "at_400_C": {"r²SCAN+rVV10": 7.5, "HSE06+rVV10": 6.9, "rev-vdW-DF2": 6.9, "RPBE": 5.1, "spread_in_decades": 2.5}}, "landing_from_above": {"height_A": 1.18, "nearest_neighbours_A": {"C": [2.56, 2.56, 2.57, 2.57, 2.57, 2.57, 2.72, 2.72, 2.72]}, "guest_hirshfeld_moment_muB": 0.0, "guest_bader_charge_e": 1.56, "largest_move_of_a_sheet_atom_A": 0.05, "cell_moment_muB": {"r²SCAN+rVV10": 0.0, "HSE06+rVV10": 0.0, "rev-vdW-DF2": 0.0, "RPBE": 0.0}, "work_function_of_the_upper_face_eV": 3.43}, "top_of_the_path": {"height_A": 0.0, "nearest_neighbours_A": {"C": [2.36, 2.36, 2.36, 2.36, 2.36, 2.36, 2.53, 2.53, 2.54]}, "guest_hirshfeld_moment_muB": 0.0, "guest_bader_charge_e": 1.5, "largest_move_of_a_sheet_atom_A": 0.14, "cell_moment_muB": {"r²SCAN+rVV10": 0.0, "HSE06+rVV10": 0.0, "rev-vdW-DF2": 0.0, "RPBE": 0.0}, "work_function_of_the_upper_face_eV": 3.99, "energy_of_bending_the_sheet_alone_eV": 0.46}, "path": {"about": "From above to below, in r²SCAN+rVV10, without the finer mesh. Energies count from the landing from above, and the images' include the smearing's entropy.", "steps": [{"minimum_eV": 0.0, "height_A": 1.18, "nearest_neighbours_A": {"C": [2.56, 2.56, 2.57, 2.57, 2.57, 2.57, 2.72, 2.72, 2.72]}}, {"hop": "climbed", "top_eV": 0.74, "images_height_A": [1.18, 0.6, 0.0, -0.67, -1.18], "images_eV": [0.0, 0.38, 0.74, 0.32, 0.0], "images_cell_moment_muB": [0, 0, 0, 0, 0]}, {"minimum_eV": 0.0, "height_A": -1.18, "nearest_neighbours_A": {"C": [2.56, 2.56, 2.57, 2.57, 2.57, 2.57, 2.72, 2.72, 2.72]}}], "crosses_this_far_from_the_axis_A": 0.0}, "structures": {"about": "Cartesian positions in Å, from r²SCAN+rVV10, of the guest and of 24 of the sheet's atoms about its way.", "cell": [[14.728, 0.0, 0.0], [-7.364, 12.755, 0.0], [0.0, 0.0, 14.0]], "empty": ["C -0.87 2.08 0.00", "C -1.16 3.49 0.00", "C 2.44 -4.18 0.00", "C 1.37 -1.79 0.00", "C 2.44 -2.75 0.00", "C 2.23 -0.29 0.00", "C 3.61 -0.74 0.00", "C 0.87 2.08 0.00", "C 2.08 1.20 0.00", "C 0.00 4.28 0.00", "C 1.16 3.49 0.00", "C 3.71 -2.14 0.00", "C 4.84 -0.02 0.00", "C 3.50 2.02 0.00", "C 2.41 4.20 0.00", "C -3.61 -0.74 0.00", "C -3.71 -2.14 0.00", "C -2.44 -2.76 0.00", "C -2.24 -0.28 0.00", "C -3.50 2.02 0.00", "C -2.09 1.21 0.00", "C 0.00 -4.04 0.00", "C -1.37 -1.79 0.00", "C 0.00 -2.41 0.00"], "landing_from_above": ["Ca 0.00 0.00 1.17", "C -0.89 2.10 -0.02", "C -1.16 3.51 0.00", "C 2.44 -4.19 0.00", "C 1.37 -1.82 -0.02", "C 2.46 -2.76 0.00", "C 2.26 -0.28 -0.02", "C 3.63 -0.75 0.00", "C 0.89 2.10 -0.02", "C 2.12 1.22 -0.03", "C 0.00 4.29 0.00", "C 1.16 3.51 0.00", "C 3.72 -2.15 0.00", "C 4.85 -0.02 0.00", "C 3.51 2.03 0.00", "C 2.41 4.21 0.00", "C -3.63 -0.75 0.00", "C -3.72 -2.15 0.00", "C -2.46 -2.76 0.00", "C -2.26 -0.28 -0.02", "C -3.51 2.03 0.00", "C -2.11 1.22 -0.03", "C 0.00 -4.05 0.00", "C -1.37 -1.82 -0.02", "C 0.00 -2.44 -0.03"], "top_of_the_path": ["Ca 0.00 0.00 0.00", "C -0.98 2.15 0.00", "C -1.18 3.54 0.00", "C 2.45 -4.21 0.00", "C 1.37 -1.93 0.00", "C 2.48 -2.79 0.00", "C 2.35 -0.22 0.00", "C 3.66 -0.75 0.00", "C 0.98 2.15 0.00", "C 2.20 1.27 0.00", "C 0.00 4.30 0.00", "C 1.18 3.54 0.00", "C 3.73 -2.15 0.00", "C 4.88 -0.02 0.00", "C 3.54 2.05 0.00", "C 2.42 4.23 0.00", "C -3.66 -0.75 0.00", "C -3.73 -2.15 0.00", "C -2.48 -2.79 0.00", "C -2.35 -0.23 0.00", "C -3.54 2.05 0.00", "C -2.19 1.27 0.00", "C 0.00 -4.09 0.00", "C -1.37 -1.92 0.00", "C 0.00 -2.53 0.00"]}, "run_times": ["relaxation with r²SCAN+rVV10 in our DFT code (2 atoms): 4 s on 8 vCPUs (AMD EPYC).", "starting structures, relaxed by the learned potential PET-MAD-S 1.6 (68 atoms): 57 s on 4 vCPUs (AMD EPYC).", "r²SCAN+rVV10 relaxations in our DFT code, with searches for lower electronic states, 21 runs (68 to 69 atoms): 73 to 236 s each on 16 vCPUs (AMD EPYC).", "a search for resting places and paths, by the learned potential PET-MAD-S 1.6 (69 atoms): 165 s on 8 vCPUs (AMD EPYC).", "r²SCAN+rVV10 climbing elastic band in our DFT code, with a search for lower electronic states at its top (69 atoms): 235 s on 16 vCPUs (Intel Xeon).", "single points in our DFT code, with searches for lower electronic states, by r²SCAN+rVV10, rev-vdW-DF2, RPBE, 4 runs (1 to 69 atoms): 96 to 320 s each on 16 vCPUs (AMD EPYC, Intel Xeon).", "HSE06+rVV10 single point in our DFT code, started from r²SCAN+rVV10's, with searches for lower electronic states, 4 runs (1 to 69 atoms): 13 to 44 s each on one H200.", "single points in our DFT code, with searches for lower electronic states, by r²SCAN+rVV10 (68 atoms): 75 s on 16 vCPUs (AMD EPYC).", "r²SCAN+rVV10 relaxation of the solid metal in our DFT code (1 atoms): 36 s on 8 vCPUs (AMD EPYC)."]}